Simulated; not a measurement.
{"formula": "Sc2SeS", "space_group": "R-3m", "property": "optical response and colour of a metal", "method": {"name": "r²SCAN", "program": "dft", "known_error": "In our tests on 21 metals, its reflectance near 633 nm missed the measured one by 4 percentage points in the median, but by 19 to 28 in copper, TiN and AuAl₂, and in an earlier test by 38 in VN."}, "notes": ["The spectrum is that of independent particles, without local fields or spin–orbit coupling. The free electrons' damping isn't calculated, but taken as 0.1 eV. The transitions between bands are smeared by 0.1 eV, and their lifetimes, which would smooth peaks and dips, are left out.", "A reflectance is a flat surface's at normal incidence, and the colour is that of its mirror reflection in daylight. They and ε are means over polarisations. The film is free-standing and has that mean ε, and the sunlight is AM1.5G. The sphere is far smaller than the wavelength, and a value for a range is a mean over photon energy. The dip is the lowest clear local minimum from 390 to 750 nm, and its place is only rough.", "The lowest plasmon is taken as the first energy at which ε₁ rises through zero with an ε₂ under 2, or under 5 if that zero is sharp. The strongest peak of energy loss can lie far higher."], "caution": "The crystal's structure or ground state is in some doubt; see the notes after the results.", "structure": {"cell": {"a": 3.764, "c": 18.597}, "sites": [["Sc", "6c", 0, 0, 0.2398], ["Se", "3a", 0, 0, 0], ["S", "3b", 0, 0, 0.5]], "relaxed_in": "r²SCAN", "starting_structure": "a calculated one from the Alexandria database"}, "values": {"unscreened_plasma_energy_of_free_electrons_eV": 3.87, "least_unscreened_plasma_energy_over_polarisations_eV": 2.53, "polarisation_of_plasmon_and_onset": "across c", "lowest_plasmon_eV": 2.65, "interband_onset_eV": null, "width_of_clear_window_above_plasmon_eV": 0.0, "reflectance_percent": {"450 nm": 15, "550 nm": 55, "633 nm": 62, "650 nm": 64}, "permittivity_at_633_nm": {"ε1": -6.4, "ε2": 7.1}, "dip_in_reflectance": {"wavelength_nm": 420, "reflectance_percent": 9}, "interband_ε2": {"0.5 eV": 53, "0.75 eV": 14, "1 eV": 8.8, "1.25 eV": 13, "1.5 eV": 23, "2 eV": 6.5, "3 eV": 1.7, "5 eV": 7.2}, "plasmonic_quality_−ε1/ε2_at_633_nm": 0.89, "colour_CIELAB": {"L*": 78, "a*": -7, "b*": 46, "C*": 46}, "sunlight_absorbed_by_an_opaque_piece_percent": 43, "daylight_through_a_10_nm_film_percent": 60, "width_of_hyperbolic_range_eV": 0.59, "absorption_of_a_small_sphere_in_water_um2_per_um3": {"400 to 700 nm": 38, "700 to 1350 nm": 7.0}, "mean_interband_ε2_from_800_to_2500_nm": 17}, "ground_state": {"method": "r²SCAN", "program": "dft", "energy_above_hull_meV_per_atom": 41, "magnetic_order": "none"}, "notes_on_the_results": {"notes": ["The free electrons' plasma energy is 3.87 eV (4.4 across c and 2.5 along c). The plasmon is given for light polarised across c, where the crystal conducts best. With the transitions between bands, the lowest plasmon lies at 2.65 eV, where that polarisation's ε₁ rises through zero and ε₂, with the free electrons' part, is 1.6. By axis, the lowest plasmons are: 2.65 eV across c and none under 8 eV (a zero at 0.61 eV is too damped) along c.", "Up to 8 eV, the mean ε₂ of the transitions between bands has local peaks of 23 at 1.5 eV and 8.2 at 5.3 eV. For light polarised across c, the ε₂ of the transitions between bands is already over 1 at 0.3 eV, the lowest energy that is looked at, so no onset is given. It is over 1 at the plasmon, so no clear window, in which it would stay under 1, opens there.", "At 633 nm, depending on the polarisation, it reflects 61% across c and 65% along c, a contrast of 4 points.", "Between 0.5 and 5 eV, a small sphere of it in water absorbs with its most prominent peak at 2.36 eV, where its cross-section for each volume is 68 μm² per μm³ and ε is −2.3 + 2.6i for the polarisation that absorbs most. The sphere's plasmon needs ε₁ near −3.5 and a small ε₂.", "From 0.71 eV to 1.30 eV the crystal is hyperbolic: ε₁ is negative for one polarisation and positive for another, and in both larger in size than ε₂. The loss matters least at 0.96 eV, where ε is −31 + 12i across c and 19 + 7.9i along c. Its lower end is set by the positive ε₁, and just beyond it ε is 6.3 + 6.9i along c. Its upper end is set by the positive ε₁, and just beyond it ε is 30 + 30i along c.", "The remaining notes are on the crystal's structure and ground state.", "The crystal lies 41 meV per atom above another structure of this formula, one built by analogy with a form of Sc₂CSe, in space group P6_3/mmc."]}, "run_times": {"this_property": ["r²SCAN single point with independent-particle optics (4 atoms, 864 k-points, 33 empty bands, k·p interpolation between the k-points): 6.3 min on 4 vCPUs (AMD EPYC)."]}}